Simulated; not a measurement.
{"formula": "BaCu2Ge", "space_group": "P6_3/mmc", "property": "relaxed structure and formation energy", "method": {"name": "r²SCAN", "program": "dft", "known_error": "On alloys and other crystals with few anions or none in our tests, it missed measured formation enthalpies by 0.05 eV per atom and volumes by 1.5% on average. Its competing phases and elements may have used any of our builds. Put on one zero, their energies agreed within 0.13 meV per atom in nine of ten, but about one magnetic run in fifty ended in another state."}, "notes": ["A learned potential took the relaxation's first steps, and DFT finished it. No distortion of lower symmetry was looked for, except any that an order of spins or orbitals brings, so the crystal may be unstable against one.", "The hull is built from a list of measured and predicted phases of these elements, in the same method. Most of those were relaxed by a learned potential and then loosely by DFT, which in a few left the potential's cell as it was.", "In our tests the cohesive energies of 22 transition metals missed by 0.4 eV per atom on average, and a compound carries its elements' errors in proportion.", "The states at the Fermi level are averaged over about 0.1 eV.", "The formation energy is relative to bcc Ba, fcc Cu and diamond Ge."], "structure": {"cell": {"a": 4.251, "c": 11.272}, "sites": [["Ba", "2c", "1/3", "2/3", 0.25], ["Cu", "4f", "1/3", "2/3", 0.5301], ["Ge", "2a", 0, 0, 0]], "relaxed_in": "r²SCAN", "before_relaxation": {"source": "a calculated one from the Alexandria database", "space_group": "P6_3/mmc", "cell": {"a": 4.305, "c": 11.329}, "sites": [["Ba", "2c", "1/3", "2/3", 0.25], ["Cu", "4f", "1/3", "2/3", 0.532], ["Ge", "2a", 0, 0, 0]]}}, "values": {"formation_energy_eV_per_atom": -0.28, "energy_above_hull_meV_per_atom": 79, "cohesive_energy_eV_per_atom": 3.71, "band_gap_eV": 0.0, "states_at_fermi_level_per_eV_per_atom": 0.38, "unenhanced_sommerfeld_coefficient_mJ_per_K2_per_mol_of_atoms": 0.91, "density_g_per_cm3": 6.34, "volume_Å3_per_atom": 22.06, "magnetic_order": "none", "dimensions_of_bonding": 3, "is_polar": false, "nearest_neighbours_Å": {"Cu–Ge": 2.48, "Ba–Cu": 3.16}, "neighbours": {"Ba": "8 Cu (2 at 3.16 and 6 at 3.49 Å) and 6 Ge at 3.74 Å", "Cu": "3 Ge at 2.48 Å, 3 Cu at 2.55 Å and 4 Ba (1 at 3.16 and 3 at 3.49 Å)", "Ge": "6 Cu at 2.48 Å and 6 Ba at 3.74 Å"}, "lowest_mixture_of_other_formulas": [{"formula": "BaGe", "space_group": "Cmcm", "share_of_atoms": 0.5, "formation_energy_eV_per_atom": -0.719, "structure_is_from": "the Materials Project"}, {"formula": "Cu", "share_of_atoms": 0.5}], "energy_above_that_mixture_meV_per_atom": 79}, "notes_on_the_results": {"notes": ["Another structure of this formula, one from Alexandria in space group Pmmn, lies 19 meV per atom below the crystal. That structure has a formation energy of −0.299 eV per atom and 21.8 Å³ per atom, and is listed with 8 atoms in its primitive cell. On its own mesh of k-points, that structure's gap is zero in r²SCAN.", "No lower state came from starting with parallel spins."]}, "run_times": {"relaxation_and_ground_state": ["The learned potential PET-MAD, first guess at the structure, which DFT may not use (8 atoms): 9 s on 4 vCPUs (Intel Xeon).", "r²SCAN single point, 5 runs (8 atoms): from 11 s (256 k-points, light settings) to 24 s (720 k-points) on 4 vCPUs (Intel Xeon), summing to 97 s.", "r²SCAN relaxation (8 atoms, 324 k-points, 4 steps): 28 s on 4 vCPUs (Intel Xeon).", "r²SCAN relaxation (8 atoms, 720 k-points, 4 steps): 8 s on 16 vCPUs (AMD EPYC).", "r²SCAN single point with band energies (8 atoms, 324 k-points, bands at 128 k-points): 40 s on 4 vCPUs (Intel Xeon).", "Together these used 14 vCPU-minutes."]}}